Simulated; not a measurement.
{"material": "amorphous La₀.₈Si₀.₂O₀.₉₇N₀.₄₂ on monolayer MoS₂", "family": "amorphous insulators on monolayer channels", "design": {"channel": "MoS2", "host": "La", "guest": "Si", "share": 0.2, "nitrogen": 0.3}, "what": "one periodic stack of amorphous La₀.₈Si₀.₂O₀.₉₇N₀.₄₂ and monolayer MoS₂, with two interfaces", "formula": "La36Mo12H8N20O46S24Si9", "method": "A stack is periodic, with one perfect trigonal prismatic sheet of 12 formula units between the two faces of a film of the insulator. The film was melted and quenched alone by the learned potential PET-MAD, with every mass set to 25 u, and four hydrogens on each face, which extra anions balance (two H₂O in an oxide). Restraints kept it within 21 Å, the anions apart, and each hydrogen on an anion near its face. That potential, with D3's dispersion, laid the sheet on the film and set the stack's height. Then r²SCAN+rVV10 relaxed its atoms for up to about eight steps at Γ, and r²SCAN at one other k-point lined up the sheet and the film's middle by the potentials at their atoms. The insulator's edges are medians over 6 cells of the glass alone, which PET-MAD quenched and r²SCAN relaxed. They are from PBE0 with 1/ε∞ of exact exchange, in one snapshot of PET-MAD's zero-point and 300 K vibrations. The sheet is cut from the 2H crystal, as r²SCAN+rVV10 relaxes that. Its edges are the free sheet's in HSE06, each moved as spin–orbit coupling moves r²SCAN's. The code is our DFT code, but for the crystal, the spin–orbit shifts and the glass's ε∞, which are VASP's.", "check_against_measurements": {"summary": "This method failed its check, against 20 barriers for holes by photoemission on MoS₂ and WS₂ of one or more layers. A change of insulator was 1.31 eV off (root mean square), where 0.5 was allowed and predicting no change gives 1.28. The values were 1.0 eV off, and the worst, one each of TiO₂ and ZnO, 2.5 eV. Three changes of channel on silica were 0.95 eV off, against 0.57. Six conduction edges by internal photoemission were from 0.4 eV too low to 1.4 eV too high. These figures are from before hydrogen was tethered to the anions in the melt. The channel's gap, which the barrier for electrons subtracts, is unchecked, as are the density, the permittivity and the bonds.", "properties": {}}, "caveats": ["The barriers rest on the dipoles of the film's faces, which the potential and the assumed amount of hydrogen set, and the standard errors leave that out. The potential feels no long-range field, and nothing keeps a film unpolarised. So a stack's barriers are for the film's middle, between faces whose own can differ by 2 eV. An insulator that is grown on a sheet may meet it quite differently, and its screening of the sheet's gap isn't included.", "A stack has a gap if r²SCAN gives it over 0.3 eV at its one k-point. The others are averaged in, and the mean is unsound if they are the majority.", "By our own rule, a cell is partly crystallised if its cations' strongest Bragg peak is over half a perfect crystal's. Glassy ones have 0.15 to 0.4 of it, and some lie between.", "The hybrid's gaps of these glasses can miss those of real films by about 2 eV either way. Silica's is 9.9 eV against a measured 8.9 (Afanas'ev and Stesmans, 2000).", "The quick quench leaves defects in some films, such as molecules of water, or silicon with under four anions."], "this_stack": {"electron_barrier_ev": null, "hole_barrier_ev": null, "r2scan_gap_at_one_k_point_ev": 0.083}, "mean_of_all_stacks": {"electron_barrier_ev": null, "hole_barrier_ev": null, "percent_with_a_gap": 6.667}, "partly_crystallised": false, "strongest_bragg_peak_of_the_cations": 0.301, "closest_pair_across_without_hydrogen": {"atoms": "S–O", "angstrom": 3.01}, "hydrogens_on_no_anion": 0, "oxygens_with_two_or_more_hydrogens": 0, "silicons_with_under_four_anions": 0, "quench_ps": 14.1, "structure_from_learned_potential": {"lattice_angstrom": [[11.0, 0.0, 0.0], [-5.5, 9.526, 0.0], [0.0, 0.0, 26.062]], "sites_fractional": [["Mo", 0.1393, 0.6766, 0.0522], ["S", 0.8077, 0.3444, 0.9916], ["S", 0.8054, 0.3408, 0.1108], ["Mo", 0.3059, 0.0094, 0.0495], ["S", 0.9727, 0.6772, 0.9935], ["S", 0.9729, 0.6779, 0.1118], ["Mo", 0.1403, 0.1778, 0.0505], ["S", 0.8069, 0.8429, 0.9911], ["S", 0.807, 0.8452, 0.1101], ["Mo", 0.3059, 0.507, 0.0528], ["S", 0.9744, 0.1783, 0.9908], ["S", 0.9735, 0.1766, 0.1104], ["Mo", 0.4747, 0.845, 0.0509], ["S", 0.1412, 0.5112, 0.9936], ["S", 0.138, 0.5083, 0.1123], ["Mo", 0.4729, 0.3422, 0.0516], ["S", 0.1386, 0.0101, 0.9906], ["S", 0.1414, 0.0126, 0.1093], ["Mo", 0.6419, 0.6752, 0.0521], ["S", 0.3086, 0.3441, 0.992], ["S", 0.3058, 0.3404, 0.1119], ["Mo", 0.8063, 0.0115, 0.0505], ["S", 0.4742, 0.674, 0.9947], ["S", 0.4746, 0.6785, 0.1116], ["Mo", 0.6389, 0.1748, 0.0503], ["S", 0.3054, 0.8403, 0.9908], ["S", 0.307, 0.8442, 0.1095], ["Mo", 0.8057, 0.5093, 0.0523], ["S", 0.4731, 0.1774, 0.9905], ["S", 0.471, 0.173, 0.1096], ["Mo", 0.9738, 0.8448, 0.051], ["S", 0.6405, 0.5088, 0.9922], ["S", 0.6393, 0.5083, 0.1122], ["Mo", 0.9728, 0.3418, 0.0515], ["S", 0.6393, 0.0093, 0.9901], ["S", 0.6392, 0.0106, 0.1103], ["La", 0.5603, 0.8807, 0.7509], ["La", 0.176, 0.2689, 0.312], ["N", 0.8346, 0.0295, 0.2172], ["La", 0.0433, 0.4369, 0.8783], ["O", 0.0643, 0.9123, 0.4076], ["O", 0.4197, 0.9772, 0.3099], ["N", 0.5955, 0.0116, 0.5595], ["N", 0.7363, 0.7116, 0.6702], ["O", 0.6525, 0.6596, 0.8737], ["O", 0.55, 0.3886, 0.5418], ["N", 0.2982, 0.723, 0.7377], ["La", 0.0823, 0.7191, 0.7959], ["O", 0.6138, 0.9341, 0.6588], ["La", 0.8664, 0.873, 0.8465], ["La", 0.88, 0.2803, 0.3844], ["O", 0.7443, 0.3348, 0.606], ["O", 0.374, 0.0872, 0.4981], ["Si", 0.539, 0.8757, 0.6023], ["O", 0.7737, 0.6214, 0.3537], ["La", 0.4095, 0.9511, 0.2227], ["La", 0.9185, 0.1983, 0.7723], ["La", 0.5444, 0.9295, 0.3738], ["O", 0.8709, 0.7447, 0.7835], ["O", 0.2424, 0.1762, 0.6044], ["O", 0.1161, 0.1291, 0.8038], ["O", 0.5264, 0.8975, 0.8515], ["La", 0.995, 0.6779, 0.4268], ["O", 0.7097, 0.4165, 0.7295], ["O", 0.2888, 0.1593, 0.3493], ["O", 0.9939, 0.1501, 0.6953], ["O", 0.0499, 0.0914, 0.5029], ["Si", 0.2403, 0.6005, 0.5903], ["La", 0.2344, 0.8211, 0.6718], ["N", 0.9036, 0.1845, 0.3045], ["La", 0.2042, 0.3165, 0.5475], ["La", 0.4878, 0.1839, 0.5862], ["O", 0.9808, 0.6084, 0.8812], ["La", 0.8546, 0.5701, 0.6342], ["Si", 0.6615, 0.5533, 0.4044], ["N", 0.1872, 0.955, 0.7491], ["N", 0.2263, 0.5588, 0.5258], ["O", 0.2668, 0.4838, 0.6208], ["O", 0.1166, 0.2751, 0.3948], ["La", 0.3358, 0.8463, 0.5071], ["Si", 0.8665, 0.4393, 0.7387], ["O", 0.8666, 0.955, 0.6062], ["O", 0.549, 0.3913, 0.3877], ["O", 0.2475, 0.4345, 0.8863], ["O", 0.9659, 0.2664, 0.5619], ["O", 0.3684, 0.1459, 0.8229], ["La", 0.5993, 0.2813, 0.4629], ["La", 0.4826, 0.1824, 0.733], ["La", 0.2785, 0.5281, 0.4226], ["N", 0.8207, 0.6346, 0.2538], ["La", 0.1766, 0.9222, 0.3219], ["O", 0.8009, 0.7096, 0.5691], ["La", 0.6354, 0.5845, 0.7472], ["O", 0.3565, 0.7824, 0.4264], ["Si", 0.2874, 0.5948, 0.7754], ["N", 0.8087, 0.399, 0.311], ["O", 0.2195, 0.6211, 0.8308], ["La", 0.0571, 0.9311, 0.5613], ["N", 0.42, 0.359, 0.7358], ["N", 0.4516, 0.6222, 0.7922], ["La", 0.8442, 0.8866, 0.3824], ["O", 0.7694, 0.0245, 0.4214], ["La", 0.5369, 0.2439, 0.3172], ["O", 0.85, 0.1795, 0.8709], ["O", 0.0924, 0.7623, 0.5101], ["Si", 0.2002, 0.0352, 0.806], ["O", 0.8823, 0.3239, 0.7051], ["La", 0.8362, 0.2737, 0.237], ["O", 0.0863, 0.5844, 0.6085], ["N", 0.5921, 0.1858, 0.2298], ["Si", 0.8402, 0.0127, 0.2831], ["O", 0.9149, 0.4286, 0.7971], ["O", 0.8012, 0.9505, 0.7754], ["Si", 0.8605, 0.5712, 0.3086], ["La", 0.4352, 0.678, 0.8793], ["O", 0.0428, 0.4947, 0.4321], ["La", 0.8157, 0.1725, 0.6345], ["O", 0.3251, 0.5177, 0.3337], ["Si", 0.7488, 0.7872, 0.6122], ["N", 0.7505, 0.5474, 0.4569], ["O", 0.0387, 0.828, 0.6398], ["N", 0.1122, 0.9139, 0.8543], ["N", 0.6396, 0.1165, 0.7766], ["La", 0.9765, 0.4675, 0.5242], ["La", 0.2235, 0.1525, 0.4362], ["La", 0.9692, 0.8744, 0.2166], ["O", 0.4345, 0.3807, 0.2676], ["O", 0.616, 0.1652, 0.3885], ["La", 0.9576, 0.9195, 0.7074], ["O", 0.7992, 0.2692, 0.4784], ["O", 0.0187, 0.6749, 0.3317], ["N", 0.5947, 0.663, 0.4081], ["La", 0.2351, 0.3186, 0.6826], ["N", 0.3608, 0.7739, 0.6004], ["O", 0.1836, 0.4215, 0.7651], ["O", 0.6028, 0.7665, 0.5841], ["La", 0.3259, 0.3492, 0.8206], ["La", 0.5498, 0.6202, 0.3088], ["La", 0.8083, 0.0746, 0.5089], ["O", 0.3434, 0.3886, 0.4734], ["O", 0.9702, 0.5968, 0.7153], ["O", 0.4191, 0.0569, 0.6593], ["La", 0.5865, 0.5863, 0.5122], ["N", 0.9768, 0.977, 0.2986], ["La", 0.589, 0.1134, 0.8577], ["N", 0.1992, 0.9295, 0.2326], ["N", 0.6856, 0.8785, 0.3113], ["H", 0.5896, 0.2449, 0.1999], ["H", 0.7491, 0.9611, 0.1966], ["H", 0.7815, 0.5626, 0.225], ["H", 0.4457, 0.3653, 0.232], ["H", 0.0098, 0.678, 0.9079], ["H", 0.6727, 0.6118, 0.9005], ["H", 0.8621, 0.1505, 0.9047], ["H", 0.155, 0.9398, 0.89]]}, "structure_after_r2scan": {"lattice_angstrom": [[11.0, 0.0, 0.0], [-5.5, 9.526, 0.0], [0.0, 0.0, 26.062]], "sites_fractional": [["Mo", 0.2175, 0.7769, 0.05], ["S", 0.8825, 0.4411, 0.9918], ["S", 0.8847, 0.442, 0.1114], ["Mo", 0.3836, 0.1113, 0.0498], ["S", 0.0509, 0.7763, 0.9905], ["S", 0.0543, 0.7784, 0.1108], ["Mo", 0.2192, 0.2781, 0.0497], ["S", 0.8845, 0.9427, 0.9898], ["S", 0.8867, 0.9447, 0.109], ["Mo", 0.3846, 0.6094, 0.0507], ["S", 0.0502, 0.2756, 0.9908], ["S", 0.0511, 0.2757, 0.1103], ["Mo", 0.5525, 0.9453, 0.0507], ["S", 0.2181, 0.6099, 0.99], ["S", 0.2186, 0.6111, 0.1105], ["Mo", 0.5514, 0.4442, 0.0513], ["S", 0.2184, 0.1114, 0.9895], ["S", 0.2183, 0.111, 0.1102], ["Mo", 0.7194, 0.7765, 0.0508], ["S", 0.3877, 0.4447, 0.9906], ["S", 0.3837, 0.4432, 0.1108], ["Mo", 0.8826, 0.1097, 0.0502], ["S", 0.5536, 0.7785, 0.992], ["S", 0.5512, 0.7766, 0.111], ["Mo", 0.7168, 0.275, 0.0512], ["S", 0.3855, 0.9446, 0.9899], ["S", 0.3834, 0.9454, 0.1092], ["Mo", 0.887, 0.6109, 0.0511], ["S", 0.5522, 0.2783, 0.9906], ["S", 0.5495, 0.2761, 0.1104], ["Mo", 0.0534, 0.9438, 0.0497], ["S", 0.7203, 0.6093, 0.992], ["S", 0.72, 0.6115, 0.1114], ["Mo", 0.0513, 0.4428, 0.0508], ["S", 0.7158, 0.1104, 0.9904], ["S", 0.7186, 0.1104, 0.1113], ["La", 0.5427, 0.852, 0.7521], ["La", 0.1482, 0.2402, 0.3097], ["N", 0.7928, 0.9926, 0.2135], ["La", 0.0312, 0.4193, 0.8822], ["O", 0.0342, 0.8783, 0.4029], ["O", 0.379, 0.9358, 0.3099], ["N", 0.5765, 0.9832, 0.5606], ["N", 0.7177, 0.6843, 0.6723], ["O", 0.6488, 0.6451, 0.8792], ["O", 0.5149, 0.355, 0.545], ["N", 0.2802, 0.6917, 0.7409], ["La", 0.0621, 0.6905, 0.7975], ["O", 0.5879, 0.9064, 0.6604], ["La", 0.8526, 0.8592, 0.8458], ["La", 0.8504, 0.2474, 0.3841], ["O", 0.7307, 0.3083, 0.6052], ["O", 0.3491, 0.0559, 0.4981], ["Si", 0.5177, 0.8467, 0.603], ["O", 0.7492, 0.5898, 0.3544], ["La", 0.3757, 0.8957, 0.2257], ["La", 0.9093, 0.1773, 0.7729], ["La", 0.5132, 0.893, 0.3738], ["O", 0.8561, 0.7221, 0.7853], ["O", 0.2096, 0.1443, 0.6073], ["O", 0.093, 0.095, 0.8045], ["O", 0.5341, 0.8717, 0.8571], ["La", 0.9663, 0.6446, 0.4263], ["O", 0.6888, 0.3887, 0.7342], ["O", 0.2559, 0.1242, 0.3456], ["O", 0.9799, 0.1273, 0.6955], ["O", 0.0239, 0.057, 0.5016], ["Si", 0.2198, 0.5706, 0.5894], ["La", 0.2182, 0.7912, 0.6726], ["N", 0.8743, 0.1512, 0.3011], ["La", 0.1854, 0.2868, 0.5462], ["La", 0.4783, 0.1523, 0.5856], ["O", 0.971, 0.5919, 0.8894], ["La", 0.8387, 0.543, 0.6348], ["Si", 0.6312, 0.5223, 0.404], ["N", 0.1718, 0.9247, 0.752], ["N", 0.2054, 0.5287, 0.5249], ["O", 0.25, 0.456, 0.62], ["O", 0.0866, 0.2408, 0.3919], ["La", 0.3087, 0.814, 0.5076], ["Si", 0.846, 0.4113, 0.7412], ["O", 0.8451, 0.9255, 0.609], ["O", 0.5193, 0.3627, 0.3842], ["O", 0.2303, 0.408, 0.892], ["O", 0.9442, 0.2346, 0.5606], ["O", 0.3481, 0.1198, 0.826], ["La", 0.5668, 0.2483, 0.4611], ["La", 0.4598, 0.1556, 0.7353], ["La", 0.2512, 0.4959, 0.4222], ["N", 0.7828, 0.5991, 0.2538], ["La", 0.1385, 0.8863, 0.3191], ["O", 0.7783, 0.6796, 0.5706], ["La", 0.6222, 0.561, 0.7492], ["O", 0.3279, 0.7487, 0.4265], ["Si", 0.2696, 0.5678, 0.7809], ["N", 0.7711, 0.3616, 0.308], ["O", 0.21, 0.6035, 0.8363], ["La", 0.0354, 0.9033, 0.5621], ["N", 0.3999, 0.3328, 0.7385], ["N", 0.4319, 0.588, 0.7971], ["La", 0.8131, 0.854, 0.3808], ["O", 0.742, 0.9943, 0.4194], ["La", 0.5017, 0.2055, 0.3161], ["O", 0.846, 0.1607, 0.8708], ["O", 0.0664, 0.7329, 0.5086], ["Si", 0.1819, 0.0057, 0.8085], ["O", 0.8566, 0.2933, 0.7073], ["La", 0.8025, 0.2415, 0.2361], ["O", 0.0664, 0.5537, 0.6088], ["N", 0.5528, 0.132, 0.2259], ["Si", 0.8077, 0.9794, 0.2797], ["O", 0.8963, 0.404, 0.7999], ["O", 0.7838, 0.9273, 0.7736], ["Si", 0.8272, 0.5358, 0.3079], ["La", 0.4278, 0.6492, 0.8839], ["O", 0.0126, 0.4601, 0.4304], ["La", 0.8, 0.1424, 0.6351], ["O", 0.2947, 0.486, 0.3302], ["Si", 0.7271, 0.7571, 0.6139], ["N", 0.7178, 0.5151, 0.457], ["O", 0.0223, 0.7978, 0.641], ["N", 0.0942, 0.8874, 0.8577], ["N", 0.6096, 0.084, 0.7788], ["La", 0.9491, 0.4327, 0.5242], ["La", 0.194, 0.1185, 0.4341], ["La", 0.9281, 0.8324, 0.2141], ["O", 0.4047, 0.3453, 0.2647], ["O", 0.5826, 0.1299, 0.3869], ["La", 0.943, 0.8936, 0.7072], ["O", 0.768, 0.2362, 0.4776], ["O", 0.9884, 0.6374, 0.3287], ["N", 0.5664, 0.6347, 0.4045], ["La", 0.2173, 0.2883, 0.68], ["N", 0.3395, 0.7444, 0.6003], ["O", 0.1601, 0.3942, 0.7726], ["O", 0.5811, 0.7371, 0.5864], ["La", 0.3021, 0.319, 0.822], ["La", 0.5212, 0.5824, 0.3084], ["La", 0.7845, 0.0446, 0.5078], ["O", 0.3184, 0.3531, 0.4705], ["O", 0.9502, 0.5684, 0.7175], ["O", 0.3985, 0.0331, 0.661], ["La", 0.5601, 0.554, 0.5146], ["N", 0.9446, 0.942, 0.2926], ["La", 0.5768, 0.0868, 0.8588], ["N", 0.163, 0.8857, 0.2263], ["N", 0.6546, 0.8464, 0.3083], ["H", 0.5389, 0.2008, 0.2033], ["H", 0.6992, 0.9217, 0.1974], ["H", 0.7385, 0.523, 0.2264], ["H", 0.4131, 0.3309, 0.2287], ["H", 0.0105, 0.6869, 0.9018], ["H", 0.6802, 0.5895, 0.8974], ["H", 0.852, 0.1171, 0.9021], ["H", 0.143, 0.9188, 0.8924]]}, "definitions": "The barrier for holes is the channel's valence edge less the insulator's, and that for electrons is the insulator's conduction edge less the channel's. By our own rule, the glass's valence edge passes over one filled level for every 20 anions, which in oxides usually puts it 0.2 to 0.7 eV under the highest, and with nitrogen can put it further. Its conduction edge passes over up to as many empty levels that are spread over fewer than ten atoms.", "notes_on_the_results": {"why_null": "Most of this design's stacks have no gap, so charge can cross their interfaces and pin the line-up. The mean barriers are left null, as are those of each stack with no gap."}, "run_times": ["r²SCAN and HSE06 on the channel in our DFT code, 2 runs (3 to 12 atoms): 8 to 30 s each on 16 vCPUs (AMD EPYC, Intel Xeon).", "melt, quench and vibrations of the glass with PET-MAD, 6 runs (98 atoms): 1,778 to 2,466 s each on 4 vCPUs (AMD EPYC).", "r²SCAN relaxation of the glass in our DFT code, 6 runs (98 atoms): 191 to 949 s each on 16 vCPUs (AMD EPYC, Intel Xeon).", "levels of the glass in our DFT code, once with HSE06 and twice with dielectric-dependent PBE0, 6 runs (98 atoms): 305 to 619 s each on 16 vCPUs (AMD EPYC, Intel Xeon).", "melt and quench of the film with PET-MAD, 16 runs (119 atoms): 1,715 to 2,528 s each on 4 vCPUs (AMD EPYC).", "relaxation of the sheet on the film with PET-MAD and D3, 16 runs (155 atoms): 353 to 693 s each on 4 vCPUs (AMD EPYC).", "r²SCAN+rVV10 relaxation of the stack in our DFT code, 15 runs (155 atoms): 92 to 484 s each on 16 vCPUs (AMD EPYC, Intel Xeon).", "r²SCAN+rVV10 relaxation of the stack in our DFT code, with no result as it stopped with an error, 2 runs: 396 to 508 s each on 16 vCPUs (AMD EPYC)."]}